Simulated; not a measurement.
{"formula": "InVO4", "space_group": "Cmcm", "property": "point defect", "of": {"defect": "O vacancy", "site": ["O", "8f", 0, 0.248, 0.0458]}, "method": {"name": "HSE06 supercell at one k-point, with the atoms held where r²SCAN left them after a search in PBEsol, and corrected for its size", "program": "VASP 6.6.1, with our DFT code for the band gap and the permittivities, and pydefect 0.10.1 for the correction", "known_error": "Seven anion vacancies' levels were 0.5 eV from measured ones on average."}, "notes": ["In such a compound of V, HSE06's gap may be too wide as well as too narrow, and the levels' depths err with it.", "The remaining notes are on the crystal's structure and ground state.", "In our tests on thirteen oxides of pentavalent V, the gap in r²SCAN was from 13% narrower than the measured one to 30% wider, and more often wider."], "caution": "Some of these results are doubtful; see the notes after them.", "structure": {"cell": {"a": 5.745, "b": 8.523, "c": 6.645}, "sites": [["In", "4a", 0, 0, 0], ["V", "4c", 0, 0.3599, 0.25], ["O", "8f", 0, 0.248, 0.0458], ["O", "8g", 0.2431, 0.9752, 0.25]], "relaxed_in": "r²SCAN", "starting_structure": "a measured one from the Crystallography Open Database"}, "values": {"host_band_gap_eV": 4.71, "stable_charges": [2, 1, 0, -1], "transition_levels": [{"charges": "+2/+1", "above_valence_band_eV": 2.5, "below_conduction_band_eV": 2.21}, {"charges": "+1/0", "above_valence_band_eV": 3.26, "below_conduction_band_eV": 1.45}, {"charges": "0/-1", "above_valence_band_eV": 3.51, "below_conduction_band_eV": 1.2}]}, "ground_state": {"method": "r²SCAN", "program": "our DFT code", "energy_above_hull_meV_per_atom": 0, "magnetic_order": "none"}, "notes_on_the_results": {"notes": ["Charges from +2 to −4 were calculated, in a supercell of 72 atoms whose images lie 9.6 Å apart. There, at one mean-value k-point, away from Γ, VASP relaxed about 21 defect structures with PBEsol, and then, with r²SCAN, the best at each charge that the defect held. A relaxation stops, often at its first step in the second functional, once it is predicted to gain under 4 meV more in the first or 8 meV in the second, and that gain is counted. One that runs out of steps may have up to 50 meV left. The size correction (after Kumagai and Oba) uses a static permittivity of 7.9 to 10.8 by axis. Of two sites it is on the one that is lowest at a charge of +2, by 0.78 eV in PBEsol. Its other charges were started only there, and on another site its levels may differ.", "VASP then ran HSE06 on four of the defect's structures and on the perfect cell, with the atoms held. Those are the states that were stable in r²SCAN or might become so, and the hybrid hasn't tested any other charge. The valence-band top is the perfect cell's highest level, moved by r²SCAN's step from its k-point to the true top, and the gap of 4.7 eV is HSE06's by our DFT code.", "As the Fermi level rises through the gap, the defect's charge goes from +2 to +1, then 0, then −1. (+2/+1) lies 2.50 eV above the valence-band top and 2.21 eV below the conduction-band bottom. (+1/0) lies 3.26 eV above the valence-band top and 1.45 eV below the conduction-band bottom. (0/−1) lies 3.51 eV above the valence-band top and 1.20 eV below the conduction-band bottom.", "Counting from the valence-band top, the study from r²SCAN's energies, in the same gap, has (+2/+1) at 2.59 eV; (+1/0) at 2.91 eV; (0/−1) at 3.76 eV.", "At a charge of +2, one O atom nearby moves 2.3 Å, into the empty site (so that the vacancy is then on that atom's site), and then has 1 V at 1.64 Å. At a charge of +1, with one unpaired electron and 86% of the atoms' spin on one V, its nearest V (at first 1.66 Å away) moves about 0.1 Å outwards. At a charge of 0, its nearest V (at first 1.66 Å away) moves about 0.05 Å inwards. At a charge of −1, with one unpaired electron and 85% of the atoms' spin on one V, its nearest V (at first 1.66 Å away) moves by under 0.05 Å on average.", "At a charge of +2, HSE06 leaves a force of 0.8 eV/Å, net of any in the perfect cell, on an atom, so that state might gain up to some tenths of an eV by relaxing.", "Where this defect's charge is +2, an atom has left its site, or a carrier lies some way off, so the defect has no clear centre. The size correction's point charge is then put at whichever of several places, among the defect's parts, makes the correction largest. One point charge describes so extended a defect only roughly, so that energy and its levels are less sure.", "At a charge of +2 the vacancy has moved from the site that is named to a neighbouring one, which may be of another kind. Only the nearest neighbours are listed, so longer bonds may be left out.", "At +2 the search also started with the cation that has lost its O bonded to another anion nearby. The sites were compared without such starts, which only the reported one had. Where that left a charge with several likely forms, r²SCAN relaxed each, and chose among them. A lower form that none of the starts leads to isn't ruled out."]}, "run_times": {"this_property": ["Our DFT code, r²SCAN single point (12 atoms, 60 k-points): 9 s on 4 vCPUs (Intel Xeon Platinum 8375C).", "Our DFT code, HSE06 single point with band energies (12 atoms, 45 k-points, bands at 1 k-point): 47 s on 16 vCPUs (Intel Xeon).", "Our DFT code, r²SCAN single point with band energies (12 atoms, 180 k-points, bands at 4 k-points): 18 s on 4 vCPUs (Intel Xeon).", "Our DFT code, r²SCAN DFPT Γ-point phonons, permittivity and Born charges with their ground state (12 atoms, 60 k-points, further k-points of its own for the field's response): 28 s on 16 vCPUs (AMD EPYC).", "pydefect, finite-size charge corrections, 27 runs: 2 to 6 s each on 4 vCPUs, summing to 78 s.", "Its runs, timed or not, include those on the perfect crystal, and the semilocal search for the defect's structures."]}}